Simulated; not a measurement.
{"formula": "Sr10Fe10O27", "space_group": "Pmm2", "property": "magnetic ground state among collinear orders", "method": {"name": "r²SCAN+U (U = 2.5 eV on Fe)", "program": "dft", "known_error": "On oxides and halides with a U in our tests, it told rightly whether a magnet has a net moment or is an antiferromagnet in 158 of 184, missed measured ordered moments by 0.3 μB on average, and gave an order to 10 of 11 that really have none. Its competing phases and elements may have used any of our builds. Put on one zero, their energies agreed within 0.13 meV per atom in nine of ten, but about one magnetic run in fifty ended in another state."}, "notes": ["The moments are spins alone, and a site's is that within a sphere whose radius is about 0.4 of its atom's shortest bond.", "A label such as Fe1 counts that element's sites, in the structure's order.", "The polarisation is averaged over about 0.1 eV.", "Moments that are too large can reverse the polarisation's sign, as they do in iron."], "caution": "Some of these results are doubtful; see the notes after them.", "structure": {"cell": {"a": 3.808, "b": 7.793, "c": 19.483}, "sites": [["Sr", "2g", 0, 0.2353, 0], ["Sr", "2g", 0, 0.2349, 0.1977], ["Sr", "2g", 0, 0.2437, 0.3982], ["Sr", "2g", 0, 0.2492, 0.7966], ["Sr", "2g", 0, 0.2564, 0.5938], ["Fe", "1c", 0.5, 0, 0.0982], ["Fe", "1c", 0.5, 0, 0.2974], ["Fe", "1c", 0.5, 0, 0.4975], ["Fe", "1c", 0.5, 0, 0.6971], ["Fe", "1c", 0.5, 0, 0.8967], ["Fe", "1d", 0.5, 0.5, 0.0901], ["Fe", "1d", 0.5, 0.5, 0.3007], ["Fe", "1d", 0.5, 0.5, 0.4961], ["Fe", "1d", 0.5, 0.5, 0.697], ["Fe", "1d", 0.5, 0.5, 0.8973], ["O", "1a", 0, 0, 0.0976], ["O", "1a", 0, 0, 0.2962], ["O", "1a", 0, 0, 0.4985], ["O", "1a", 0, 0, 0.8957], ["O", "1b", 0, 0.5, 0.1089], ["O", "1b", 0, 0.5, 0.2775], ["O", "1b", 0, 0.5, 0.4974], ["O", "1b", 0, 0.5, 0.7008], ["O", "1c", 0.5, 0, 0.1975], ["O", "1c", 0.5, 0, 0.394], ["O", "1c", 0.5, 0, 0.6037], ["O", "1c", 0.5, 0, 0.792], ["O", "1c", 0.5, 0, 0.9992], ["O", "1d", 0.5, 0.5, 0.3966], ["O", "1d", 0.5, 0.5, 0.598], ["O", "1d", 0.5, 0.5, 0.8037], ["O", "1d", 0.5, 0.5, 0.9924], ["O", "2h", 0.5, 0.2367, 0.6986], ["O", "2h", 0.5, 0.2479, 0.4971], ["O", "2h", 0.5, 0.2591, 0.1021], ["O", "2h", 0.5, 0.2591, 0.2909], ["O", "2h", 0.5, 0.2642, 0.8979]], "relaxed_in": "r²SCAN+U (U = 2.5 eV on Fe)", "starting_structure": "a calculated one from the Materials Project"}, "values": {"magnetic_order": "ferrimagnetic", "kind_of_order_is_decided_in_this_method": false, "net_moment_μB_per_formula_unit": 6.59, "magnetisation_T": 0.13, "site_moments_μB": {"Fe1": -3.63, "Fe2": -3.55, "Fe3": 3.64, "Fe4": 2.65, "Fe5": 3.8, "Fe6": -3.62, "Fe7": -3.53, "Fe8": 3.59, "Fe9": 3.74, "Fe10": 2.62, "O1": -0.11, "O2": -0.1, "O3": 0.11, "O4": 0.18, "O5": -0.12, "O6": -0.1, "O7": 0.08, "O8": 0.14, "O11": 0.11, "O12": 0.11, "O14": -0.1, "O15": 0.09, "O16": 0.06, "O17": -0.11, "O18": 0.11, "O19": 0.08, "O20": -0.12, "O21": -0.1, "O22": 0.1}, "spin_polarisation_at_fermi_level_percent": 38, "list_of_orders": [{"order": "the ground state's order (spins opposed in all of the Fe10–Fe6 pairs at 3.77 Å, none of the Fe1–Fe1 pairs at 3.81 Å, all of the Fe7–Fe8 pairs at 3.81 Å, none of the Fe3–Fe4 pairs at 3.85 Å, none of the Fe4–Fe5 pairs at 3.87 Å and all of the Fe2–Fe3 pairs at 3.90 Å)", "energy_meV_per_magnetic_atom": -2.6}, {"order": "spins opposed in none of the Fe10–Fe6 pairs at 3.77 Å, none of the Fe1–Fe1 pairs at 3.81 Å, all of the Fe7–Fe8 pairs at 3.81 Å, none of the Fe3–Fe4 pairs at 3.85 Å, none of the Fe4–Fe5 pairs at 3.87 Å and all of the Fe2–Fe3 pairs at 3.90 Å", "energy_meV_per_magnetic_atom": -1.5}, {"order": "parallel spins", "energy_meV_per_magnetic_atom": 0}, {"order": "spins opposed in all of the Fe10–Fe6 pairs at 3.77 Å, all of the Fe1–Fe1 pairs at 3.81 Å, all of the Fe7–Fe8 pairs at 3.81 Å, all of the Fe3–Fe4 pairs at 3.85 Å, all of the Fe4–Fe5 pairs at 3.87 Å and all of the Fe2–Fe3 pairs at 3.90 Å", "energy_meV_per_magnetic_atom": 147}]}, "ground_state": {"method": "r²SCAN+U", "program": "dft", "energy_above_hull_meV_per_atom": 34}, "notes_on_the_results": {"notes": ["By their coarse meshes of k-points, the list's energies can be several meV off.", "The magnetic order is undecided, since the lowest states are too close to rank with confidence. One of them has opposed spins and no net moment, and the values are for another. Spins are opposed in all of the Fe10–Fe6 pairs at 3.76 Å and in all of the Fe7–Fe8 pairs at 3.81 Å. The pairs that O bridges at over 140° are Fe–O–Fe at 3.76 Å (180°), all opposed; Fe–O–Fe at 3.81 Å (153 to 180°), 1/9 opposed; and Fe–O–Fe at 3.90 Å (171 to 180°), 12% opposed.", "This is the lowest state found from 62 collinear starts. The list's distances and energies, per Fe, are from rougher runs with fewer k-points, on the structure relaxed from parallel spins. With the two compared states relaxed and with the full k-points, this state lies 7.1 meV per Fe below parallel spins. The list leaves out further states, from +1.0 up.", "The electrons with a U may settle in several states, and this is the lowest that a search found in this cell.", "The crystal comes out as a metal with its U, which suits insulators: a U favours moments, and an order of charges or orbitals that would open a gap can be missed."]}}